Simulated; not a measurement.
{"formula": "MgMn3C", "space_group": "P4mm", "property": "magnetic moments under pressure", "method": {"name": "r²SCAN, from cells of slightly less and more volume with the shape and atoms relaxed, at 0 K", "program": "dft", "known_error": "In our tests of r²SCAN on three strongly magnetic metals, the net moment's fall with pressure was within 12% of the measured one in two of them, but three times too small in YFe₂, and in 29 crystals whose d ln m/d ln V was 1 or more, another meta-GGA found no magnetic order in half, and typically differed by a factor of two in the rest."}, "notes": ["r²SCAN can give V, Cr or Mn moments that are too large, or that the real metal lacks, and may then make it far too soft. In one test, on ten metals in which a third or more of the atoms were of those elements and had at least 1 μB, three bulk moduli were 24 to 43% below the measured ones, and the rest within 18%.", "The remaining notes are on the crystal's structure and ground state.", "r²SCAN can give a metal moments that are too large, or that the real one lacks, and can choose the wrong order.", "r²SCAN's large moments on Mn made several metals' volumes over 5% too large in our tests."], "caution": "The crystal's structure or ground state is in some doubt; see the notes after the results.", "values": {"log_moment_slope_with_log_volume": 0.79, "hydrostatic_bulk_modulus_GPa": 95.7}, "structure": {"cell": {"a": 4.124, "c": 3.937}, "sites": [["Mg", "1a", 0, 0, 0], ["Mn", "1b", 0.5, 0.5, 0.0162], ["Mn", "2c", 0.5, 0, 0.5068], ["C", "1b", 0.5, 0.5, 0.5224]], "relaxed_in": "r²SCAN", "starting_structure": "a calculated one from the Alexandria database"}, "ground_state": {"method": "r²SCAN", "program": "dft", "energy_above_hull_meV_per_atom": 6, "magnetic_order": "antiferromagnetic"}, "notes_on_the_results": {"notes": ["With 2% less and more volume (steps of 0.02 in ln V), and the shape and atoms relaxed, in the same magnetic order, the pressure changes by +1.97 and −1.86 GPa, which is a bulk modulus of 95.7 GPa. Each 1% of volume changes a by 0.32% and c by 0.36%.", "The integral of the spin density's size, which is 2.23 μB per atom, changes by −1.63% when squeezed and by +1.53% when stretched, so d ln m/d ln V is 0.79.", "The remaining notes are on the crystal's structure and ground state.", "The crystal's relaxation began in space group Pm-3m with 5 atoms in the primitive cell, and didn't keep that symmetry.", "Against the structure on which the magnetic orders were first compared, the lowest one's relaxation strains the crystal by up to 3.0% and shifts atoms by up to 0.05 Å."]}, "run_times": {"this_property": ["r²SCAN relaxation in a fixed cell, 5 runs (10 atoms, 648 k-points, spin-polarised): from 15 s (1 step) to 78 s (4 steps) on 16 vCPUs (Intel Xeon), summing to 3.5 min."]}}